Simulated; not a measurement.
{"formula": "MgAl2", "space_group": "I4_1/amd", "property": "orbital make-up of the electronic states", "method": {"name": "r²SCAN, with Löwdin's projections of the states", "program": "our DFT code", "known_error": "In our tests on 61 crystals, our DFT code and VASP agreed within 0.05 eV on a centre and 1 point on a share nine times in ten, but another choice of orbitals often changes a share by 10 to 60% of itself, and typically moves a centre by 0.1 eV, or by 0.3 for an early metal's d and 0.7 for a metal's p."}, "notes": ["Our DFT code projects the states on free atoms' orbitals, made orthogonal by Löwdin's method, and our own script averages over energy, so counts and shares are approximate.", "A shell's centre is the mean energy of the middle 80% of its filled states, over all its element's atoms, and its marks are the means around their 10% and 90% points. Its count includes its share of the bonds, so a formally empty shell has one too.", "Energies are from the Fermi level, and states are counted down to −17 eV. A shell may have gaps between its marks, so its centre is a mean and needn't be a level. Weight in a distant band can pull a mark far out, and the centre too.", "Densities of states are of both spins, and are converged to about 5%, except beside narrow peaks and in dips. Those at the Fermi level are averaged over about 0.1 eV, so beside a steep edge they take in its tail.", "The remaining notes are on the crystal's structure and ground state.", "A real form can lie above another if it is made at high pressure or temperature. DFT can also misrank two forms, as r²SCAN puts rutile above anatase, and hcp Co above bcc."], "caution": "Some of these results are doubtful; see the notes after them.", "structure": {"origin_choice": 2, "cell": {"a": 4.142, "c": 24.957}, "sites": [["Mg", "8e", 0, 0.25, 0.2932], ["Al", "8e", 0, 0.25, 0.1255], ["Al", "8e", 0, 0.25, 0.7931]], "relaxed_in": "r²SCAN", "starting_structure": "a calculated one from the Materials Project"}, "values": {"filled_shells": {"Al 3p": {"electrons_per_atom": 2.5, "centre_eV": -3.66, "lower_mark_eV": -7.6, "upper_mark_eV": -0.7}}, "states_at_the_fermi_level_per_eV_per_atom": 0.39, "mean_states_per_eV_per_atom_in_ranges_from_the_fermi_level": {"−1.5 to 0 eV": 0.35, "−0.3 to 0 eV": 0.4, "0 to 0.3 eV": 0.39, "0 to 1.5 eV": 0.39}, "shares_at_the_fermi_level_percent": {"Al 3p": 58, "the rest": 42}, "states_at_the_fermi_level_per_eV_per_atom_of_its_element": {"Al 3p": 0.34}}, "ground_state": {"method": "r²SCAN", "program": "our DFT code", "energy_above_hull_meV_per_atom": 35, "magnetic_order": "none"}, "notes_on_the_results": {"notes": ["Within 1.5 eV of the Fermi level the density of states, per eV and atom and averaged over about 0.1 eV, is highest (0.44) at +1.15 eV. Within 1.5 eV of the Fermi level it is lowest (0.32) at −1.05 eV.", "The rest of the states lies in shells that aren't named, such as most elements' outer s, or in no orbital, as between the atoms. At the Fermi level it is so large that the named shells are a poor description. Most metals' empty p shells aren't projected on, so their neighbours' counts and shares take in part of that weight.", "The remaining notes are on the crystal's structure and ground state.", "The crystal lies 35 meV per atom above another structure of this formula, one from the Materials Project in space group P6_3/mmc."]}, "run_times": {"this_property": ["Our DFT code, r²SCAN single point with density of states (12 atoms, 9×9×9 k-mesh, 16×16×16 k-mesh for the density of states): 20 s on 16 vCPUs (AMD EPYC)."]}}